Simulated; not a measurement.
{"property": "XPS core-level shifts at a defect", "host": "β-Si₃N₄", "formula": "Si3N4", "space_group": "P6_3/m", "defect": "a vacancy of Si", "symbol": "v_Si(-4)", "charge": -4, "series": ["Core-level shifts of the host's atoms around native defects in β-Si₃N₄"], "method": "Every value is calculated by DFT, and not measured, in the plane-wave PAW program VASP 6.6.1. The cell has 168 sites, on a lattice from r²SCAN in our DFT code, with one mean-value k-point, a cutoff of 410 eV and the PAW files N and Si_GW. The start is the lowest state of this charge in an earlier search of many sites, shapes and spins, in r²SCAN and HSE06. Its relaxation is in the meta-GGA r²SCAN, as a closed shell. That state's bonds, charges and core levels are used to choose at most three atoms, within 5.5 Å of the defect. On that structure, r²SCAN, the screened hybrid HSE06 and the GGA PBEsol give each one's binding energy as the difference of two total energies (ΔSCF), without and with a whole core hole. Its electron leaves the cell, the valence electrons relax, and the atoms and the other core electrons are held. The hole has no spin, and there is no spin–orbit coupling. Such an energy holds a constant of the PAW file, so only its shift is given, from a reference in the same supercell. Our own code aligns each cell with the perfect one by its far atoms' core levels, and takes out the potential of a charged defect's images, as Kumagai and Oba's point charges (Phys. Rev. B 89, 195205) in the crystal's calculated static permittivity. Bader charges are from critic2, with the smooth valence density summed in the whole density's basins, so they can differ from all-electron ones. The warm-ups start from neutral atoms' density, which in a charged cell draws a harmless warning from VASP's mixer (BRMIX).", "definitions": "A positive shift is to a higher binding energy. It's that between two peaks of one sample, with one Fermi level, in the limit of few defects. A defect that moves the Fermi level also moves all the peaks together, which isn't counted. A charged defect's own potential is counted, with no screening by free carriers or by a nearby defect of the other sign. The initial-state part is from the Kohn–Sham core level in the ground state, and the screening part is the rest, which is negative where the electrons screen the hole better than at the reference. The final state is the one that an SCF with a closed shell reached, and there are no satellites, widths or intensities. Few atoms lie beside a dilute defect, so a shift doesn't show that its peak could be seen. A small v is a vacancy.", "lab_check": "This method missed its lab check, whose mark was a mean miss of 25%. On 36 shifts of a host's atom with one or two known bonds changed, r²SCAN's mean miss was 0.63 eV, or 56% of the measured shifts' mean size (59% in HSE06 and 52% in PBEsol). Of the 34 that were measured at 0.3 eV or more, it gave 33 the right sign and 1 almost no shift, but it gave the smaller shift of Si–H in silicon the wrong sign. All are lines of O, C, Si, Ge or As, so no metal's line was checked, and none was measured at a lone defect in a bulk crystal. They are of the same bond at a surface, at an interface or in a film, where its strain, screening and charge differ. Our shift was too large in 13 of the 14 where our defect was charged (mostly O–H), and too small in 15 of the 22 where it was neutral. On 6 shifts between two forms of a guest, mostly in heavily doped or implanted samples, r²SCAN's mean miss was 2.55 eV (89%), with every sign right. Most of that miss is from two shifts in SiO₂ between forms of opposite charge, which it made about 2.5 times too large.", "known_error": "In our tests in r²SCAN, a cell about twice as large moved 35 shifts at 16 charged defects by a mean 0.02 eV (1.5% of their mean size) and at most 0.08, and 12 shifts at 6 neutral ones by a mean 0.04 eV (6%) and at most 0.15, at a deep defect in silicon. A cutoff of 600 eV with harder PAW files for the light elements moved 20 shifts by a mean 0.01 eV (0.7%). Like atoms' core levels in the perfect cells differ by up to 0.04 eV, and mostly by under 0.01, so a shift of under 0.1 eV means little. Searching 61 defects again, with three times the random moves, found a lower state at 7 of their 183 stable charges (4%).", "notes": ["In our tests on a few gas molecules, the frozen core of this PAW file for Si made Si 2p shifts about 10% larger than all-electron ΔSCF's in PySCF with bonds to F or Cl, and about 20% with bonds to O."], "lines": [{"line": "N 1s", "atom": "N2", "which": "the N whose bonds the defect changes most, or one of several such, which is on or near a site of its own, 1.6 Å from the nearest part of the defect", "neighbours_in_r²SCAN": "2 Si at 1.58 to 1.59 Å", "Bader_charge_in_r²SCAN_e": -2.22, "against": "the line of N on the same kind of site in the perfect crystal", "shift_eV": {"r²SCAN": -4.71, "HSE06": -4.77, "PBEsol": -4.52}, "shift_from_the_mean_line_of_all_its_sites_eV": {"r²SCAN": -5.01, "HSE06": -5.07, "PBEsol": -4.81}, "agreement_between_methods": "The three methods agree on the sign. They span 0.25 eV, or 5% of their mean size.", "parts_in_r²SCAN_eV": {"initial_state": -4.6, "screening": -0.11}, "alignment_and_images_included_in_r²SCAN_eV": -1.79, "reference_sites_in_r²SCAN": [{"share": 0.75, "neighbours": "3 Si at 1.73 to 1.74 Å", "Bader_charge_e": -2.31, "shift_from_the_mean_eV": 0.1}, {"is_this_atom's": true, "share": 0.25, "neighbours": "3 Si at 1.73 Å", "Bader_charge_e": -2.31, "shift_from_the_mean_eV": -0.3}]}, {"line": "Si 2p", "atom": "Si1", "which": "of the Si at and around the defect, the one with the largest initial-state shift, which is part of the defect itself, on no site of Si's own or sharing one", "neighbours_in_r²SCAN": "4 N at 1.58 to 1.81 Å", "Bader_charge_in_r²SCAN_e": 3.07, "against": "the line of Si in the perfect crystal", "shift_eV": {"r²SCAN": -2.91, "HSE06": -2.91, "PBEsol": -2.8}, "agreement_between_methods": "The three methods agree on the sign. They span 0.11 eV, or 4% of their mean size.", "parts_in_r²SCAN_eV": {"initial_state": -2.86, "screening": -0.05}, "alignment_and_images_included_in_r²SCAN_eV": -1.8, "reference_sites_in_r²SCAN": [{"neighbours": "4 N at 1.73 to 1.74 Å", "Bader_charge_e": 3.08}]}], "structure_in_r²SCAN": {"shape": "One Si lies between the sites, with 4 N at 1.58 to 1.81 Å. A 4-fold site of Si is empty, 2.13 Å from the Si. A 4-fold site of Si is empty, 1.07 Å from the Si. The two empty sites are 3.00 Å apart.", "largest_force_eV_per_Å": 0.04, "triplet_above_the_closed_shell_at_this_structure_and_k_point_eV": 4.23, "nearest_and_most_shifted_atoms": {"columns": "atom, x, y and z (Å from the defect's middle), Bader charge (e), and initial-state shift (eV; N 1s and Si 2p) from its own site in the perfect crystal, or for one of the defect's own atoms from its reference", "rows": ["Si1 0.508 0.092 -0.002 +3.07 -2.86", "N2 -1.005 0.547 -0.003 -2.22 -4.60", "N3 1.459 0.511 1.461 -2.31 -2.05", "N4 1.459 0.511 -1.465 -2.31 -2.05", "N5 0.670 -1.713 0.000 -2.30 -2.35", "N6 0.539 2.975 0.001 -2.23 -3.94", "N7 -2.070 -1.749 1.601 -2.22 -4.33", "N8 -2.070 -1.749 -1.604 -2.22 -4.32", "Si9 0.631 1.130 2.838 +3.08 -1.68", "Si10 0.629 1.133 -2.842 +3.08 -1.69", "Si11 -1.193 -1.264 2.861 +3.07 -2.71", "Si12 -1.191 -1.263 -2.862 +3.08 -2.70", "Si13 1.290 -2.349 -1.456 +3.08 -1.71", "Si14 1.290 -2.349 1.456 +3.08 -1.70", "Si15 -2.289 1.481 -0.002 +3.08 -2.84", "Si16 3.081 -0.040 -1.466 +3.08 -1.63"]}, "primitive_cell_Å": ["0.0000 0.0000 -2.9061", "3.8027 -6.5865 0.0000", "-7.6055 0.0000 0.0000"], "supercell_matrix": [[0, 2, 1], [0, 1, -1], [-4, -1, 0]], "nearest_image_Å": 13.2}, "run_times": ["r²SCAN relaxation in VASP, with core levels and a triplet's single point (167 atoms): 642 s on 16 vCPUs (AMD EPYC).", "r²SCAN relaxation of the perfect cell in VASP, with core levels and Bader charges (168 atoms): 447 s on 16 vCPUs (AMD EPYC).", "r²SCAN single point in VASP, and its Bader charges in critic2, 2 runs (167 to 168 atoms): 206 to 265 s each on 16 vCPUs (AMD EPYC).", "r²SCAN single points without a core hole and with each, in VASP, from a semilocal warm-up, 3 runs (167 to 168 atoms): 382 to 740 s each on 16 vCPUs (AMD EPYC, Intel Xeon).", "HSE06 single point without a core hole, in VASP, from a semilocal warm-up, 2 runs (167 to 168 atoms): 564 to 684 s each on 16 vCPUs (Intel Xeon).", "HSE06 single point with a core hole, in VASP, from a semilocal warm-up, 5 runs (167 to 168 atoms): 758 to 938 s each on 16 vCPUs (AMD EPYC, Intel Xeon).", "PBEsol single points without a core hole and with each, in VASP, from a semilocal warm-up, 3 runs (167 to 168 atoms): 148 to 325 s each on 16 vCPUs (AMD EPYC, Intel Xeon).", "PBEsol single point without a core hole, in VASP, from a semilocal warm-up (168 atoms): 168 s on 16 vCPUs (AMD EPYC)."]}